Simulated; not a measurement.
{"property": "capture of carriers at a defect's level", "host": "4H-SiC", "formula": "SiC", "space_group": "P6_3mc", "defect": "Ga on a site of Si next to O on a site of C", "symbol": "Ga_Si–O_C", "level": "(+1/0)", "lies_on": "the hexagonal site of Si and the quasi-cubic site of C", "series": ["Capture at the levels of Ga_Si–O_C in 4H-SiC", "Capture at the (+1/0) level of Ga_Si in 4H-SiC, alone and with a neighbouring defect", "Capture at the (+1/0) level of O_C in 4H-SiC, alone and with a neighbouring defect"], "method": "Every value is calculated by DFT, and not measured, in our plane-wave PAW DFT code. Each is under its method's name: the screened hybrid HSE06; DD-r²SCAN, which is r²SCAN with a share of 1/ε∞ = 0.151 of unscreened exact exchange; the middle-range hybrid HISS; or plain r²SCAN, whose gap is too narrow. The cell has 160 sites, on r²SCAN's lattice, with a shifted 2×2×2 k-mesh and smooth cutoffs centred on 510 eV (HSE06 and HISS) and 540 eV (DD-r²SCAN and r²SCAN). Each charge's start came from a search of many sites, shapes and spins in r²SCAN and HSE06, on an earlier build. HSE06 relaxed those starts. To find two states that a downhill path joins, one charge's structure is then given the other charge and relaxed. Each method relaxed both states at those spins, and followed each along the line through the minima, with closed shells kept unpolarised. Lower electronic states were searched for at both minima's structures, and not at the other points. The points take a looser SCF tolerance than the default, which moved a test's energy by under 0.2 meV. Where the carrier leaves its orbital on the defect, the difference of the two curves is extended as a straight line. Levels have Kumagai and Oba's correction (Phys. Rev. B 89, 195205), and count from that method's own band edges. The ions beyond the cell are added, as a second vibration that a point charge displaces, to the relaxation energies, Huang–Rhys factors, light, barriers and cross-sections. Cross-sections follow Alkauskas, Yan and Van de Walle (Phys. Rev. B 90, 075202), on each method's anharmonic curves. All take HSE06's electron–phonon coupling with the bands within 26 meV of the edge, uncorrected for the cell's charge, and a point charge's Sommerfeld factor at HSE06's harmonic mean mass. That analysis is by our own code. There is no spin–orbit coupling, dispersion term, vibrational entropy or narrowing of the gap by vibrations.", "lab_check": {"result": "This kind missed most of the marks that were set before it was compared with measurements. Only its levels passed. The figures are HSE06's, mostly for Si, Ge and GaN, and no gate oxide or silicon nitride was checked.", "levels": "Passed in HSE06 and DD-r²SCAN, and missed in the other two. 55 of 57 were found, and missed by 0.13 eV on average (10% of the gap), and by up to 0.67. DD-r²SCAN's missed by 0.13, HISS's by 0.18 and r²SCAN's by 0.28. Differences within a host missed by 0.14 eV, which is 90% of their mean size, though those over 0.2 eV had the right sign in 93% of pairs. The only three in oxides (Ga₂O₃ and ZnO) were all about 0.4 eV too shallow (34 to 71% of their depth). HSE06's gaps of GaN and AlN are 8% too narrow, and the other hybrids' 5 to 16% too wide. Oxides' gaps may be further off.", "relaxation_energies": "Missed. 20 were too large by 0.17 eV on average (53% of the measured mean), as an offset and not a factor, and the other hybrids' were larger still. In GaN about 0.07 eV of that comes from how the measured ones are defined. Changes within a host were good to 28%, and those over 0.1 eV had the right sign in 96% of pairs. Ten phonon energies were 37% too low, largely as they leave out the ions beyond the cell.", "light": "Missed. All 16 energies were too low, by 0.45 eV on average (17%; DD-r²SCAN's missed by 12% and HISS's by 11%) and by up to 1.3 in ZnO, though changes over 0.2 eV within a host all had the right sign. Ten widths in GaN were within 11% on average, but their order was unreliable.", "cross_sections": "Missed badly. 30 of 44 got a value. The 16 that release under three times their relaxation energy were off by a median factor of 10, and by up to 10⁵. The other 14 were off by a median factor of about 6,000, and by up to 10¹⁰ or more, nearly all too low, as were all 7 at attractive centres.", "barriers": "Missed. The cross-sections' own had a value for only 11, which missed by 0.02 eV on average, or as much as their size. Of the 16 classical barriers on the curves, 8 were under 0.1 eV, and the rest were 0.12 to 2.3 eV. So a high barrier or a small cross-section here doesn't show that the real capture is slow."}, "known_error": "A random sample, of 69 levels of 25 defects, was repeated in HSE06 in a cell about twice as large, at one k-point. In gaps over 2 eV the levels moved by 0.3% of the gap on average, the relaxation energies by 1.5% of their mean and the barriers by 5% of theirs. In narrower gaps those were 1.3%, 7% and 27%, the last mostly in a few cases. Cross-sections typically moved under twofold, but at worst by over 10⁵ (in Ge). By the later, fuller set of those repeats, about one in nine distances between the minima, and one in seven Huang–Rhys factors, moved by 10% or more. Searching 26 crossings in all coordinates changed their barriers by about 20% of their mean, and lowered 5 by over 0.1 eV. In a small cell, VASP's HSE06 repeated 172 sums of the two relaxation energies to 0.3% of their mean in the wider gaps, and to 0.5% in the narrower. In one more it ended in another electronic state, and was 55% higher. A barrier that rests on an extended curve is rough. Searching 61 defects again, with three times the random moves, found a lower state at 7 of their 183 stable charges (4%).", "definitions": "Q is the mass-weighted distance along the straight line from the higher charge's minimum (x = 0) to the lower's (x = 1). A charge's relaxation energy is its energy at the other's structure above its own minimum. Its phonon energy is from the cell's curvature along Q about that minimum, and its Huang–Rhys factor counts the phonons in its relaxation. A barrier on the curves is the least classical energy at which the two states meet, with the carrier at its band's edge. Tunnelling or a crossing off the line can make a real activation energy far lower, and a repulsive centre's field adds to it. Marcus's is (released − λ)²/4λ, for the mean relaxation energy λ, where the two are within twofold. A capture is inverted if it releases more than the final charge's relaxation energy. Light's energies are vertical ones, between the level and that band's edge. They're given where they lie in the gap and both charges keep the carrier on the defect, and don't show that it glows. A width is at half height, for a Gaussian. It takes one vibration along the line for all those in the cell, and so is narrower than they would give wherever soft and stiff ones both take part. A cross-section is for direct capture by many phonons alone, into one final structure, and is the coefficient over √(3kT/m), with the density-of-states mass. It leaves out capture through excited or hydrogen-like states, other vibrations, Auger capture and light, so a real one can be far larger. The carrier is taken to be in its band, though many oxides trap holes by themselves. A host's atom between the sites, with an empty site beside it, has sometimes just swung aside by about 1 Å, with its bonds whole. A small v is a vacancy.", "notes_with_values_in_HSE06_unless_they_name_another_method": ["Some of these results are doubtful; see the notes after them."], "band_gap_eV": {"HSE06": 3.14, "DD-r²SCAN": 3.5, "HISS": 3.68, "r²SCAN": 2.61}, "level_above_valence_band_eV": {"HSE06": 2.73, "DD-r²SCAN": 2.84, "HISS": 3.11, "r²SCAN": 2.28}, "distance_between_the_minima_u½Å": {"HSE06": 2.21, "DD-r²SCAN": 2.39, "HISS": 2.53, "r²SCAN": 2.14}, "longest_move_of_an_atom_Å": {"HSE06": 0.37, "DD-r²SCAN": 0.42, "HISS": 0.45, "r²SCAN": 0.37}, "part_of_each_relaxation_energy_from_ions_beyond_the_cell_eV": 0.09, "states": [{"charge": 1, "net_spin_μB": 0, "structure_in_HSE06": "One O lies on a 4-fold site of C, with 3 Si at 1.90 to 1.92 Å and 1 Ga at 2.29 Å. One Ga lies on a 4-fold site of Si, with 3 C at 1.94 to 1.95 Å and 1 O at 2.29 Å. Those two atoms are 2.29 Å apart.", "relaxation_energy_eV": {"HSE06": 0.68, "DD-r²SCAN": 0.82, "HISS": 0.91, "r²SCAN": 0.65}, "phonon_energy_meV": {"HSE06": 45, "DD-r²SCAN": 46, "HISS": 47, "r²SCAN": 45}, "Huang_Rhys_factor": {"HSE06": 14.0, "DD-r²SCAN": 17.0, "HISS": 18.0, "r²SCAN": 13.0}}, {"charge": 0, "net_spin_μB": 1, "structure_in_HSE06": "One O lies 0.38 Å from a 4-fold site of C, with 2 Si at 1.75 to 1.76 Å and 1 Ga at 2.14 Å. One Ga lies on a 4-fold site of Si, with 3 C at 1.96 Å and 1 O at 2.14 Å. Those two atoms are 2.14 Å apart.", "relaxation_energy_eV": {"HSE06": 0.19, "DD-r²SCAN": 0.32, "HISS": 0.34, "r²SCAN": 0.19}, "phonon_energy_meV": {"HSE06": 31, "DD-r²SCAN": 36, "HISS": 38, "r²SCAN": 31}, "Huang_Rhys_factor": {"HSE06": 4.1, "DD-r²SCAN": 7.0, "HISS": 7.5, "r²SCAN": 4.0}}], "electron_capture": {"reaction": "Ga_Si–O_C(+1) + e⁻ → Ga_Si–O_C(0)", "centre": "attractive", "energy_released_eV": {"HSE06": 0.41, "DD-r²SCAN": 0.67, "HISS": 0.57, "r²SCAN": 0.33}, "barrier_on_the_curves_eV": {"DD-r²SCAN": "not found, as the level stops moving", "r²SCAN": 0.05}, "emitted_light_eV": {"HSE06": 0.22, "DD-r²SCAN": 0.35, "HISS": 0.22, "r²SCAN": 0.14}, "absorbed_light_that_frees_the_carrier_eV": {"HSE06": 1.09, "DD-r²SCAN": 1.48, "HISS": 1.48, "r²SCAN": 0.98}, "doubts_on_the_cross_section": "A value over 1.2e-13 cm² passes what s-wave scattering allows at 300 K, so it only shows that the capture is very fast.", "direct_multiphonon_cross_section_at_300_K_cm²": {"HSE06": 1.1e-13, "HISS": 7.2e-14, "r²SCAN": 1.1e-12}, "its_range_among_the_hybrids_in_decades": 0.2, "in_HSE06": {"coupling_eV_per_u½Å": 0.12, "coupling_taken_at": "Ga_Si–O_C(0)", "Sommerfeld_factor_at_300_K": 9.5, "coefficient_at_300_K_cm³_per_s": 2.2e-06, "cross_section_cm²": {"150 K": 1.8e-13, "450 K": 8.6e-14}, "its_activation_energy_near_300_K_eV": -0.02}}, "hole_capture": {"reaction": "Ga_Si–O_C(0) + h⁺ → Ga_Si–O_C(+1)", "centre": "neutral", "energy_released_eV": {"HSE06": 2.73, "DD-r²SCAN": 2.84, "HISS": 3.11, "r²SCAN": 2.28}, "barrier_on_the_curves_eV": {"HSE06": "over 2.5", "DD-r²SCAN": "over 2.5", "HISS": "over 2.5", "r²SCAN": "over 2.5"}, "emitted_light_eV": {"HSE06": 2.05, "DD-r²SCAN": 2.02, "HISS": 2.2, "r²SCAN": 1.63}, "its_width_at_0_K_eV": {"HSE06": 0.37, "DD-r²SCAN": 0.39, "HISS": 0.4, "r²SCAN": 0.37}, "absorbed_light_that_frees_the_carrier_eV": {"HSE06": 2.93, "DD-r²SCAN": 3.15, "HISS": 3.46, "r²SCAN": 2.47}, "doubts_on_the_cross_section": "In HSE06 the capture releases over three times its relaxation energy, where one vibration gives far too little, and other routes usually take over.", "direct_multiphonon_cross_section_at_300_K_cm²": {"HSE06": "under 1e-24", "DD-r²SCAN": "under 1e-24", "HISS": "under 1e-24", "r²SCAN": "under 1e-24"}, "in_HSE06": {"coupling_eV_per_u½Å": 0.021, "coupling_taken_at": "Ga_Si–O_C(+1)", "Sommerfeld_factor_at_300_K": 1.0}}, "agreement_between_methods": {"the_level_lies": {"in the gap's upper half": "HSE06, DD-r²SCAN, HISS and r²SCAN"}, "the_lower_barrier_on_the_curves_is": {"the electron's": "HSE06, HISS and r²SCAN"}, "the_electron's_capture_is": {"inverted": "HSE06, DD-r²SCAN, HISS and r²SCAN"}, "the_hole's_capture_is": {"inverted": "HSE06, DD-r²SCAN, HISS and r²SCAN"}, "range_of_λ_among_the_hybrids_as_percent_of_its_mean": 35}, "atoms_in_HSE06": {"orbital_that_takes_the_carrier": "By Löwdin's projections at x = 0.5 and one k-point, which can make like atoms differ, it has 28% on Si2 (mostly p), 8% on O1 (mostly s), 6% on Ga1 (mostly p), 6% on Si1 (mostly p) and 6% on Si3 (mostly p), and 14% on the half of the atoms that is furthest from the defect.", "bonds_and_near_distances_that_change_most_Å_from_+1_to_0": ["Si2–O1 1.896 → 2.466", "Si3–O1 1.925 → 1.761", "O1–Ga1 2.294 → 2.135", "Si1–O1 1.895 → 1.754", "Si4–C4 1.918 → 1.876", "C5–Si5 1.919 → 1.884"], "columns": "atom | place at x = 0, in Å from the defect's middle | move to x = 1, in Å | moments at x = 0 and 1, in μB | Bader charges likewise", "nearest_atoms": ["O1 | 0.00 1.08 -0.38 | -0.31 -0.15 -0.14 | 0.00 0.08 | -1.68 -1.67", "Ga1 | 0.00 -1.08 0.38 | 0.00 0.09 -0.04 | 0.00 0.03 | 1.35 1.38", "Si1 | -1.59 1.82 0.33 | -0.02 -0.04 -0.05 | 0.00 0.03 | 2.90 2.94", "Si2 | 1.59 1.83 0.33 | 0.17 0.05 0.09 | 0.00 0.33 | 2.90 2.40", "Si3 | 0.00 0.91 -2.30 | -0.06 -0.02 0.03 | 0.00 0.03 | 2.90 2.95", "C1 | -1.63 -1.83 -0.36 | 0.00 0.00 0.00 | 0.00 0.00 | -2.60 -2.63", "C2 | 1.63 -1.83 -0.36 | 0.00 0.01 0.01 | 0.00 0.01 | -2.60 -2.62", "C3 | 0.00 -0.89 2.32 | 0.01 0.01 -0.01 | 0.00 0.00 | -2.60 -2.62", "C4 | 3.04 0.88 -0.32 | 0.09 -0.01 0.00 | 0.00 0.03 | -2.85 -2.90", "C5 | -3.04 0.88 -0.32 | -0.06 0.00 -0.01 | 0.00 0.00 | -2.85 -2.87", "Si4 | 4.61 1.77 0.32 | 0.03 0.00 0.00 | 0.00 0.04 | 2.84 2.85", "Si5 | -4.61 1.77 0.32 | -0.02 0.00 0.00 | 0.00 0.00 | 2.84 2.86"]}, "curves_in_HSE06": {"columns": "x | Q in u½Å | the cell's energy in eV above its own minimum, of Ga_Si–O_C(+1) | of Ga_Si–O_C(0). Brackets mark a point that the curve leaves out, as one charge's electrons are changing their state there or before it, and a dash one that wasn't obtained.", "points": ["-0.87 | -1.92 | 2.696 | 2.730", "-0.72 | -1.59 | 1.478 | 1.546", "-0.54 | -1.19 | 0.637 | 0.736", "-0.42 | -0.92 | 0.323 | 0.437", "0.00 | 0.00 | 0.000 | 0.106", "0.25 | 0.55 | 0.057 | 0.090", "0.50 | 1.10 | 0.188 | 0.071", "0.75 | 1.65 | 0.368 | 0.027", "1.00 | 2.21 | 0.595 | 0.000", "1.62 | 3.58 | 1.433 | 0.298", "1.87 | 4.12 | 1.893 | 0.608", "2.28 | 5.03 | 2.875 | 1.396", "2.73 | 6.02 | 4.215 | 2.587"]}, "host_crystal": {"primitive_cell_Å": ["3.0779 0.0000 0.0000", "-1.5390 2.6655 0.0000", "0.0000 0.0000 10.0772"], "supercell_matrix": [[0, 4, 0], [2, -1, -1], [-5, -2, 0]], "nearest_image_Å": 12.3, "means_over_directions_in_r²SCAN": {"optical_permittivity": 6.64, "static_permittivity": 10.0, "mean_longitudinal_optical_phonon_meV": 121}, "masses_of_one_band_and_valley_in_HSE06": {"electron": {"density_of_states": 0.35, "harmonic_mean": 0.34}, "hole": {"density_of_states": 1.6, "harmonic_mean": 0.68}}}, "notes_on_the_results": {"notes_with_values_in_HSE06_unless_they_name_another_method": ["This Ga_Si–O_C(+1) lies 0.05 eV above the lowest that was found at that charge, which lies on the hexagonal site of C and the hexagonal site of Si. The level between the two charges' lowest states, which needs a change of site, is at 2.78 eV from the valence band's edge.", "In DD-r²SCAN the level stops moving along the line before it reaches the conduction band. An excited state, which an extended curve may follow, or other motions could still take it there, so this doesn't show that electrons are captured slowly.", "In DD-r²SCAN the carrier moves to other atoms on the way to the conduction band, and the curves follow it. Its first orbital might still reach the band."]}, "run_times": ["HSE06 relaxation and search for lower electronic states in our DFT code, 3 runs (160 atoms): 27 to 33 s each on one H100.", "HSE06 in our DFT code: both charges' relaxations, the points of both curves, and the searches for lower electronic states (160 atoms): 210 s on one H100.", "HSE06 relaxation of the perfect supercell, and band edges in the primitive cell, in our DFT code (160 atoms): 17 s on one H200.", "HSE06 electron–phonon couplings with the band edges in our DFT code (160 atoms): 143 s on one H100.", "DD-r²SCAN in our DFT code: both charges' relaxations, the points of both curves, and the searches for lower electronic states (160 atoms): 288 s on one H100.", "DD-r²SCAN relaxation of the perfect supercell, and band edges in the primitive cell, in our DFT code (160 atoms): 22 s on one H200.", "HISS in our DFT code: both charges' relaxations, the points of both curves, and the searches for lower electronic states (160 atoms): 256 s on one H100.", "HISS relaxation of the perfect supercell, and band edges in the primitive cell, in our DFT code (160 atoms): 24 s on one H200.", "r²SCAN in our DFT code: both charges' relaxations, the points of both curves, and the searches for lower electronic states (160 atoms): 1,420 s on 32 vCPUs (AMD EPYC 9755).", "r²SCAN relaxation of the perfect supercell, and band edges in the primitive cell, in our DFT code (160 atoms): 27 s on 32 vCPUs (AMD EPYC)."]}